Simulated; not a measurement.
{"film": "amorphous LaAlO₃", "guest": "Mn", "charge": "0", "method": "Plane-wave PAW DFT in our DFT code, at Γ, in fixed periodic cells with one added atom of the guest. Many starts were proposed by a learned potential, and r²SCAN found every structure here, with a cutoff of 330 eV, coarse grids and a held total spin. Energies are single points at those structures, with a free spin and the program's search for lower electronic states, in r²SCAN, r²SCAN+rVV10 and PBEsol at 570 eV, and in HSE06 and DD-PBE0 at 510 eV. (The cutoffs are smooth, and the program's warnings quote their upper ends, 10% higher.) Another method may prefer another site, spin or path than r²SCAN's. DD-PBE0 is PBE0 with 1/ε∞ of exact exchange, here 0.29. A full shell with a wide gap was tested for a magnetic state only in r²SCAN. There is no spin–orbit coupling, and no thermal or zero-point term. A cell's highest filled and lowest empty Kohn–Sham levels are given where they lie at the guest, shifted for its images, which can put them outside the gap.", "cells": "The film is modelled by 6 periodic cells, with no surface, which were chosen from 8 for a low energy and a wide gap. First the learned potential PET-MAD-S 1.6 quenched them from the melt at a median rate of about 60 K/ps, with springs to keep hot anions from pairing. r²SCAN, in an earlier build of our DFT code, then aged each by keeping whichever of over 100 local disturbances lowered it, and r²SCAN+rVV10 relaxed it to zero stress. This record uses 2 of them.", "check_against_measurements": "This film and charge haven't been checked. In the method's main check, which it missed, singly charged ions' barriers in SiO₂ and As₂Se₃ were about a quarter too low. Six looser comparisons were from 56% too low to 31% too high, and four disputed or doubtful measurements were missed by factors of 2 to 9.", "known_errors": "Cells' barriers scatter by a median 21% of their mean. A missed chain leaves a barrier too high, and a missed site too low. Searched twice as hard from another seed, 11 barriers under 2.8 eV moved by a mean of 7% (37% at worst). Higher ones are usually too high: 11 moved by a mean of 12% (39% at worst), mostly downwards. The RPA, at r²SCAN's structures, differed from 113 full shells' barriers by a mean of 4%, and VASP's r²SCAN from 14 barriers by 1%. In cells four times as large, 9 barriers at charge +1 moved by a mean of 1.4%, and 3 other saddles weren't found again. Real films have rarer and deeper traps, and other defects, than a few small cells do.", "film_alone": {"atoms_in_a_cell": {"Al": 21, "La": 21, "O": 63}, "density_g_per_cm3": 4.99, "r²SCAN_permittivity_at_Γ_as_a_median_of_three_cells": {"static": 16.14, "optical": 3.48}, "gap_at_Γ_eV": {"r²SCAN": 4.15, "r²SCAN+rVV10": 4.06, "PBEsol": 3.61, "HSE06": 5.2, "DD-PBE0": 6.3}}, "definitions": "A cell's barrier is the highest top on the lowest chain of hops found that takes the guest from its lowest site to a site at least 10 Å away, and counts from the lowest site. The search, in r²SCAN, pulled the guest from the low sites in many directions, ran elastic bands between some of them, converged the saddles that mattered, and relaxed to both sides of each. The other methods were run only at the first site and r²SCAN's one or two highest tops, so they can miss their own highest. It's that atom's own barrier, with no field and no other defect. The charge is the whole cell's, and the barrier has no correction for its images. The film's strain energy is that of its atoms as they stand, with the guest taken away, over the untouched film. Its lasting change compares the last site with the first, each emptied and relaxed. Two of the film's atoms count as bonded up to 0.33 Å over their covalent radii's sum, unless both are Si, Ge, B or P and they share two or more N, O or C neighbours. A bond is listed as broken or made only if their distance also changes by over 0.5 Å, and a metal's contacts with metals, Si or Ge aren't listed.", "this_charge's_mean_energy_over_the_stablest_at_mid-gap_eV": {"r²SCAN": 3.13, "HSE06": 3.54}, "mean_barrier_eV": {"r²SCAN": 2.23, "r²SCAN+rVV10": 2.22, "PBEsol": 2.01, "HSE06": 2.54, "DD-PBE0": 2.64}, "methods_spread_percent_of_r²SCAN's": 28, "methods_agree_on_the_cells'_order": true, "rates": {"about": "log₁₀ of the rate a second of such a move, from each method's mean barrier, with an assumed prefactor of 10¹³ a second, no field, and the film and the charge unchanged. An error of 0.2 eV is 1.5 powers of ten at 400 °C.", "100 °C": {"r²SCAN": -17.1, "r²SCAN+rVV10": -17.0, "PBEsol": -14.1, "HSE06": -21.3, "DD-PBE0": -22.7, "r²SCAN's_slowest_and_fastest_cells": [-21.6, -12.6]}, "400 °C": {"r²SCAN": -3.7, "r²SCAN+rVV10": -3.6, "PBEsol": -2.0, "HSE06": -6.0, "DD-PBE0": -6.8, "r²SCAN's_slowest_and_fastest_cells": [-6.2, -1.2]}}, "by_cell": {"cell 1": {"search": "441 pulls and 30 bands met 160 sites and 38 converged saddles, in 16,928 force calls, of which the last 4,162 gained little or nothing.", "barrier_eV": {"r²SCAN": 1.9, "r²SCAN+rVV10": 1.93, "PBEsol": 1.7, "HSE06": 2.21, "DD-PBE0": 2.34}, "r²SCAN": {"lowest_site": {"film's_bonds_changed": {"broken": {"La–O": 2}, "made": {"Al–O": 1, "La–O": 4}}, "neighbours_Å": "O 2.01, O 2.17, O 2.22, La 3.21", "guest's_Bader_charge_e": 0.57, "cell's_moment_μB": 5.0, "guest's_Hirshfeld_moment_μB": 4.6, "lowest_empty_level": {"over_the_film's_valence_edge_eV": 3.99, "share_on_the_guest": 0.42}, "film's_strain_energy_eV": 2.9, "atoms_within_3.6_Å_of_the_guest_xyz": "O 1.05 0.76 -1.54; O -1.57 1.48 0.21; O 0.55 0.79 2.00; Al -0.25 1.30 -2.61; O -1.58 0.15 -2.66; O -2.72 -1.52 -0.28; La 2.41 -2.02 0.67; O 3.09 0.46 0.79; La -2.79 -0.10 1.65; Al -2.28 -1.26 -1.96; Al 2.24 1.47 1.93; Al 0.28 -0.43 3.28; Al -2.13 2.73 -0.88; La -0.41 3.13 1.70"}, "highest_top": {"distance_from_the_lowest_site_Å": 3.7, "film's_bonds_changed_since_then": {"broken": {"Al–O": 1, "La–O": 3}, "made": {"La–O": 2}}, "neighbours_Å": "O 1.96, O 1.97, O 2.05, La 2.76, La 2.98", "guest's_Bader_charge_e": 0.81, "cell's_moment_μB": 5.0, "guest's_Hirshfeld_moment_μB": 3.58, "lowest_empty_level": {"over_the_film's_valence_edge_eV": 4.04, "share_on_the_guest": 0.49}, "film's_strain_energy_eV": 2.47, "atoms_within_3.6_Å_of_the_guest_xyz": "O 1.05 1.21 -1.12; O -1.56 -0.67 -0.99; O 0.95 -0.43 1.76; La 2.31 -1.50 -0.13; Al -0.86 -2.32 -1.39; La 1.33 2.22 1.48; Al -2.97 -0.65 0.15; La -1.34 -0.31 2.75; La -1.07 1.51 -2.47; O 0.47 -3.10 -0.53; O -2.97 0.83 1.07; O -0.92 2.15 2.30; O -2.56 -1.81 1.34; Al -2.23 2.38 1.13; O -1.82 2.94 -0.48"}, "hops": [{"top_eV": 1.88, "neighbours_at_the_top_Å": "O 1.95, O 2.06, O 2.18, O 2.44, La 2.83, La 2.84", "next_site_eV": 1.55, "neighbours_there_Å": "O 2.00, O 2.07, O 2.09, O 2.28, La 2.81", "guest_moves_Å": 3.2, "film's_largest_move_Å": 2.1, "lesser_sites_passed": 2}, {"top_eV": 1.9, "neighbours_at_the_top_Å": "O 1.96, O 1.97, O 2.05, La 2.76, La 2.98", "next_site_eV": 1.43, "neighbours_there_Å": "O 1.94, O 1.94, O 2.02, La 2.76, La 2.92", "guest_moves_Å": 0.4, "film's_largest_move_Å": 1.5, "lesser_sites_passed": 2}, {"top_eV": 1.86, "neighbours_at_the_top_Å": "O 1.82, O 1.89, La 2.74, La 2.89", "next_site_eV": 1.25, "neighbours_there_Å": "O 1.96, O 2.01, O 2.15, O 2.20, O 2.55, La 2.69, La 2.84", "guest_moves_Å": 2.5, "film's_largest_move_Å": 0.5, "lesser_sites_passed": 2}, {"top_eV": 1.77, "neighbours_at_the_top_Å": "O 1.89, O 1.94, O 2.28, La 2.84, La 2.85, Al 2.90", "next_site_eV": 0.61, "neighbours_there_Å": "O 2.09, O 2.12, O 2.19, O 2.31", "guest_moves_Å": 3.5, "film's_largest_move_Å": 1.2, "lesser_sites_passed": 1}, {"top_eV": 0.93, "neighbours_at_the_top_Å": "O 1.99, O 2.13, O 2.14, O 2.65, La 3.35", "next_site_eV": 0.77, "neighbours_there_Å": "O 1.90, O 1.98, O 2.24, O 2.28", "guest_moves_Å": 1.7, "film's_largest_move_Å": 0.8, "lesser_sites_passed": 2}, {"top_eV": 1.8, "neighbours_at_the_top_Å": "O 1.98, O 2.29, O 2.53, La 2.66, La 2.72, La 2.90, La 3.73", "next_site_eV": 1.64, "neighbours_there_Å": "O 2.01, O 2.14, La 2.75, La 2.82, La 3.04", "guest_moves_Å": 2.6, "film's_largest_move_Å": 0.6}], "film's_bonds_changed_at_the_end": {"broken": {"Al–O": 2, "La–O": 5}, "made": {"Al–O": 1, "La–O": 3}}, "lasting_change_in_the_film_eV": 0.05}}, "cell 2": {"search": "12 paths that a learned potential proposed, 195 pulls and 13 bands met 127 sites and 37 converged saddles, in 10,873 force calls, of which the last 3,936 gained little or nothing.", "barrier_eV": {"r²SCAN": 2.56, "r²SCAN+rVV10": 2.52, "PBEsol": 2.32, "HSE06": 2.86, "DD-PBE0": 2.94}, "r²SCAN": {"lowest_site": {"film's_bonds_changed": {"broken": {"Al–O": 2, "La–O": 9}, "made": {"Al–O": 3, "La–O": 5}}, "neighbours_Å": "O 1.98, O 2.07, O 2.12, Al 2.68", "guest's_Bader_charge_e": 0.9, "cell's_moment_μB": 5.0, "guest's_Hirshfeld_moment_μB": 4.41, "highest_filled_level": {"over_the_film's_valence_edge_eV": 1.69, "share_on_the_guest": 0.35}, "lowest_empty_level": {"over_the_film's_valence_edge_eV": 3.88, "share_on_the_guest": 0.42}, "film's_strain_energy_eV": 5.54, "atoms_within_3.6_Å_of_the_guest_xyz": "O 1.16 -0.60 -1.49; O -1.04 -1.48 1.00; O 1.48 -0.93 1.20; Al -0.29 2.65 0.35; Al 2.22 -1.62 -0.43; O -2.73 -0.21 -0.64; Al 0.36 -2.57 1.42; Al -2.51 -1.84 0.03; O -1.76 2.40 1.31; La 2.51 1.69 1.20; La -1.30 0.34 3.00; La 1.21 1.82 -2.64; O 1.52 -3.17 0.15; O -0.33 3.28 -1.28"}, "highest_top": {"distance_from_the_lowest_site_Å": 2.3, "film's_bonds_changed_since_then": {"broken": {"Al–O": 3, "La–O": 9}, "made": {"Al–O": 2, "La–O": 13}}, "neighbours_Å": "O 1.91, O 2.14, O 2.23, O 2.54, La 2.94", "guest's_Bader_charge_e": 0.92, "cell's_moment_μB": 5.0, "guest's_Hirshfeld_moment_μB": 3.81, "film's_strain_energy_eV": 2.94, "atoms_within_3.6_Å_of_the_guest_xyz": "O -0.59 -1.82 -0.16; O -1.01 1.18 -1.48; O 1.33 1.76 -0.34; O 0.28 1.24 2.19; Al 1.80 1.55 1.34; Al 0.19 2.47 -1.55; La -2.59 1.22 0.64; O 2.48 -0.06 1.66; La -0.68 -1.52 -2.52; O 2.74 -1.34 -0.77; Al 2.62 -1.67 0.89; Al -0.12 -3.26 0.72; O 1.25 -2.58 1.74; O 1.30 -0.21 -3.11"}, "hops": [{"top_eV": 2.56, "neighbours_at_the_top_Å": "O 1.91, O 2.14, O 2.23, O 2.54, La 2.94", "next_site_eV": 0.59, "neighbours_there_Å": "O 1.96, O 1.96, O 2.05", "guest_moves_Å": 4.7, "film's_largest_move_Å": 2.2, "lesser_sites_passed": 5}, {"top_eV": 1.13, "top_is": "the highest point of a pull or a band, as no saddle converged", "neighbours_at_the_top_Å": "O 1.93, O 2.02, O 2.45", "next_site_eV": 0.48, "neighbours_there_Å": "O 1.95, O 2.16, O 2.19, La 3.28", "guest_moves_Å": 0.8, "film's_largest_move_Å": 1.1}, {"top_eV": 2.13, "top_is": "a site with next to no barrier beside it", "neighbours_at_the_top_Å": "O 1.99, O 2.25, La 2.80, La 3.10, La 3.29", "next_site_eV": 1.2, "neighbours_there_Å": "O 1.99, O 2.10, La 3.00, La 3.27", "guest_moves_Å": 4.9, "film's_largest_move_Å": 1.3, "lesser_sites_passed": 9}, {"top_eV": 1.75, "neighbours_at_the_top_Å": "O 1.99, O 2.65, La 2.98, La 3.04, La 3.55", "next_site_eV": 0.81, "neighbours_there_Å": "O 2.01, O 2.02, O 2.16, La 3.18", "guest_moves_Å": 2.5, "film's_largest_move_Å": 1.2}, {"top_eV": 2.22, "neighbours_at_the_top_Å": "O 1.90, O 1.98, O 2.12, La 2.87", "next_site_eV": 1.09, "neighbours_there_Å": "O 2.04, O 2.10, O 2.11, Al 2.75, La 2.85", "guest_moves_Å": 4.2, "film's_largest_move_Å": 1.0, "lesser_sites_passed": 5}, {"top_eV": 1.65, "neighbours_at_the_top_Å": "O 2.01, O 2.05, Al 2.73, La 2.93", "next_site_eV": 1.59, "neighbours_there_Å": "O 2.04, O 2.06, O 2.23, Al 2.58, La 3.03", "guest_moves_Å": 0.9, "film's_largest_move_Å": 0.9}], "film's_bonds_changed_at_the_end": {"broken": {"Al–O": 3, "La–O": 7}, "made": {"Al–O": 2, "La–O": 9}}, "lasting_change_in_the_film_eV": -1.05}}}, "doubts": ["Some of these results are doubtful; see the notes after them."], "notes_on_the_results": {"doubts": ["At the highest top in cell 1, in r²SCAN, r²SCAN+rVV10, PBEsol, HSE06 and DD-PBE0, an electron lies in the film, away from the guest.", "In the single step over the highest top in cell 1, one of the film's atoms moves 0.9 Å, and the guest only 0.2 Å. That may be what frees the guest, or a lower chain may avoid it.", "At the highest top in cell 2, in r²SCAN, r²SCAN+rVV10, PBEsol, HSE06 and DD-PBE0, an electron lies in the film, away from the guest."]}, "run_times": ["further relaxations at one charge, in r²SCAN at the searches' cutoff, in our DFT code, 2 runs (106 atoms): 185 to 212 s each on one H100.", "a stretch of the search for hops, in r²SCAN at the searches' cutoff, in our DFT code, 4 runs (106 atoms): 589 to 2,967 s each on one H100.", "bands that could complete a lower chain, in r²SCAN at the searches' cutoff, in our DFT code, 3 runs (106 atoms): 50 to 109 s each on one H100.", "single points in r²SCAN, with the search for lower states, in our DFT code, 8 runs (105 to 106 atoms): 81 to 1,103 s each on 8 vCPUs (AMD EPYC 9755).", "single points in r²SCAN, then r²SCAN+rVV10, then PBEsol, with the search for lower states, in our DFT code, 5 runs (106 atoms): 300 to 464 s each on 8 vCPUs (AMD EPYC 9755).", "single points in HSE06, then DD-PBE0, with the search for lower states, in our DFT code, 5 runs (106 atoms): 30 to 44 s each on one H100.", "relaxations of the film with the guest taken out, in r²SCAN at the searches' cutoff, in our DFT code, 2 runs (105 atoms): 549 to 559 s each on 4 vCPUs (AMD EPYC 9755).", "searches for saddles and their ends with a learned potential, and not DFT, 2 runs (106 atoms): 519 to 680 s each on one shared H100.", "saddles from proposed paths, in r²SCAN at the searches' cutoff, in our DFT code (106 atoms): 497 s on one H100."]}